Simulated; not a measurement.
{"formula": "Ti2Fe2Rh2InGa", "space_group": "P-4m2", "property": "plasma frequency and Fermi velocity", "method": {"name": "r²SCAN", "program": "The DFT code and BoltzTraP2 26.3.1", "known_error": "In our tests on 28 metals, its plasma frequencies missed the measured ones by 13% in the median and were mostly too high, most of all in the magnets Fe and FeSn, at 1.7 and 2.6 times the measured."}, "notes": ["BoltzTraP2 interpolated the bands from 288 irreducible k-points. The sums over the Fermi surface are at 300 K, without spin–orbit coupling. The plasma frequency is Drude's, unscreened. All electrons are taken to have one mean free path λ, which isn't calculated. Correlations that make electrons heavier are left out.", "These are the figures of the magnetic order that is given, and can change much with that order.", "The remaining notes are on the crystal's structure and ground state.", "r²SCAN puts the magnetic metals Cr, Fe and Co too low in energy beside many of their compounds, so one that has been made can seem unstable, most of all where that element is among its competing phases.", "r²SCAN can give a metal moments that are too large, or that the real one lacks, and can choose the wrong order."], "values": {"plasma_frequency_eV": 2.79, "rms_fermi_velocity_1e5_m_per_s": 3.39, "resistivity_times_mean_free_path_1e-16_ohm_m2": 23.5, "lowest_plasma_frequency_eV": 2.7, "highest_plasma_frequency_eV": 2.96, "resistivity_times_mean_free_path_along_best_axis_1e-16_ohm_m2": 21.5, "resistivity_times_mean_free_path_along_worst_axis_1e-16_ohm_m2": 24.6}, "structure": {"cell": {"a": 4.361, "c": 6.084}, "sites": [["Ti", "1a", 0, 0, 0], ["Ti", "1c", 0.5, 0.5, 0.5], ["Fe", "2g", 0, 0.5, 0.2613], ["Rh", "2g", 0, 0.5, 0.7321], ["In", "1b", 0.5, 0.5, 0], ["Ga", "1d", 0, 0, 0.5]], "relaxed_in": "r²SCAN", "starting_structure": "a calculated one from the Open Quantum Materials Database"}, "ground_state": {"method": "r²SCAN", "program": "dft", "energy_above_hull_meV_per_atom": 97, "magnetic_order": "antiferromagnetic"}, "notes_on_the_results": {"notes": ["The plasma frequency is 2.70 eV in the ab plane and 2.96 along c, with a root mean square of 2.79. On their own k-mesh, these sums have 0.37 states per eV and atom at the Fermi level.", "The resistivity times λ is 24.6 × 10⁻¹⁶ Ω m² in the ab plane and 21.5 along c, with a harmonic mean of 23.5."]}, "run_times": {"this_property": ["r²SCAN single point with band energies, 3 runs (8 atoms, 768 k-points, spin-polarised): from 24 s (bands at 288 k-points) to 1.7 min (bands at 320 k-points) on 16 vCPUs, summing to 2.6 min.", "BoltzTraP2, band interpolation and Boltzmann transport, 2 runs (8 atoms, 8 bands): 5 s (123 irreducible k-points) and 6 s (288 irreducible k-points) on 4 vCPUs (Intel Xeon).", "Together these used 42 vCPU-minutes."]}}